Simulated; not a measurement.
{"formula": "MnWO3F2", "space_group": "Cmcm", "property": "phonon spectrum", "method": {"name": "harmonic phonons by finite displacements in r²SCAN+U", "program": "Our DFT code for the forces and phonopy 4.13 for the interpolation, with our own scripts for the force constants and sums", "known_error": "In our tests of r²SCAN, 11 of 136 crystals with a measured structure had an imaginary mode, and in 7 crystals whose lowest mode was at 20i to 73i cm⁻¹, VASP's lay within 9 cm⁻¹ of it."}, "notes": ["The force constants are from frozen waves at 8 distinct wavevectors, on a superlattice that is at least 7 Å across.", "Its magnetic state has less symmetry than its space group, as has any distortion that comes with it, which can split modes, and where it makes two kinds of one named point, the softer is listed.", "The LO–TO splitting is from Born charges and ε∞ found by perturbation theory in our DFT code with PBEsol+U, on the crystal as relaxed in PBEsol+U, with a U of 3.9 eV on Mn and 6.2 eV on W, so the longitudinal modes and the highest frequency are less sure than the rest.", "The optical frequencies at Γ are without the shift of the longitudinal modes.", "The zone's boundary is listed only where a wave doubles the cell.", "The dispersion's lines are in the reciprocal axes of the conventional cell, and run from Γ up to the wave that doubles the primitive cell. A point with * is interpolated, which is least sure for the lowest branches, and can make a real mode imaginary. At ζ = 0 the longitudinal modes have their shift for that direction. On a superlattice under 10 Å across, a low mode with * can be off by half or more, as one was in our test of HfVGe. The moments make some equivalent directions unlike. Each line is only one of those, and its indices don't say which.", "A negative frequency is an imaginary one.", "Wavevectors q are in the reciprocal axes of the conventional cell. After ≡ comes the shortest equivalent one.", "The values leave out spin–orbit coupling.", "The remaining notes are on the crystal's structure and ground state.", "In our tests on oxides of divalent Mn or Ni, the gap in r²SCAN with a U was mostly too narrow, by up to 1.8 eV.", "r²SCAN+U can choose the wrong magnetic order, or give one to a crystal that really has none."], "caution": "Some of these results are doubtful; see the notes after them.", "values": {"has_imaginary_modes": true, "most_imaginary_frequency_cm-1": -44, "most_imaginary_at": "q = (1/2, 1/2, 0)", "highest_frequency_cm-1": 1026, "optical_frequencies_at_gamma_cm-1": [54, 60, 86, 98, 105, 107, 132, 140, 155, 184, 214, 216, 225, 228, 229, 236, 236, 262, 274, 276, 278, 284, 300, 301, 335, 366, 372, 372, 389, 389, 422, 443, 448, 657, 658, 887, 964, 969, 986], "highest_longitudinal_frequency_at_gamma_cm-1": 1026, "frequencies_at_zone_boundary_cm-1": {"q = (1/2, 1/2, 0)": [-44, 56, 68, 84, 91, 91, 94, 111, 113, 124, 140, 166, 190, 196, 216, 226, 242, 242, 244, 253, 267, 277, 283, 316, 332, 338, 349, 358, 368, 373, 397, 405, 415, 422, 444, 449, 851, 866, 889, 905, 1015, 1019], "q = (1/2, 1/2, 1/2)": [-21, -21, 90, 90, 94, 94, 108, 108, 113, 113, 150, 150, 188, 188, 214, 214, 248, 248, 257, 257, 267, 267, 299, 299, 333, 333, 357, 357, 368, 368, 404, 404, 418, 418, 446, 446, 856, 856, 899, 899, 1017, 1017], "q = (0, 0, 1/2)": [41, 41, 54, 54, 58, 58, 102, 102, 113, 113, 157, 157, 214, 214, 217, 217, 237, 237, 246, 246, 267, 267, 284, 284, 296, 296, 333, 333, 369, 369, 375, 375, 412, 412, 446, 446, 658, 658, 966, 966, 983, 983], "q = (1, 0, 0) ≡ (0, 1, 0)": [47, 55, 58, 69, 78, 96, 104, 117, 123, 149, 157, 163, 171, 193, 219, 222, 228, 228, 232, 250, 251, 258, 266, 271, 275, 302, 321, 333, 351, 377, 395, 422, 424, 427, 428, 494, 657, 658, 908, 908, 982, 1016], "q = (1, 0, 1/2) ≡ (0, 1, 1/2)": [56, 56, 70, 70, 90, 90, 100, 100, 135, 135, 154, 154, 186, 186, 222, 222, 224, 224, 240, 240, 264, 264, 269, 269, 292, 292, 304, 304, 368, 368, 400, 400, 428, 428, 475, 475, 658, 658, 908, 908, 1001, 1001]}, "dispersion_cm-1": {"(ζ, 0, 0)": {"ζ = 0": [0, 0, 0, 54, 60, 86, 98, 105, 107, 132, 140, 155, 184, 214, 225, 228, 229, 236, 236, 262, 274, 276, 278, 284, 298, 300, 335, 361, 366, 372, 372, 389, 389, 422, 443, 448, 658, 887, 891, 964, 969, 986], "ζ = 1/2*": [-41, 45, 85, 88, 92, 92, 97, 110, 113, 132, 137, 146, 187, 195, 200, 231, 239, 246, 256, 259, 268, 275, 296, 302, 332, 339, 352, 353, 366, 376, 396, 401, 418, 422, 443, 449, 854, 862, 889, 905, 1014, 1020], "ζ = 1": [47, 55, 58, 69, 78, 96, 104, 117, 123, 149, 157, 163, 171, 193, 219, 222, 228, 228, 232, 250, 251, 258, 266, 271, 275, 302, 321, 333, 351, 377, 395, 422, 424, 427, 428, 494, 657, 658, 908, 908, 982, 1016]}, "(0, ζ, 0)": {"ζ = 0": [0, 0, 0, 54, 60, 86, 98, 105, 107, 132, 140, 172, 184, 214, 216, 227, 228, 229, 236, 236, 262, 274, 278, 284, 300, 301, 308, 335, 371, 372, 389, 389, 420, 443, 448, 468, 657, 658, 887, 964, 969, 1026], "ζ = 1/2*": [34, 49, 62, 66, 71, 97, 101, 104, 110, 121, 141, 168, 191, 213, 219, 220, 224, 226, 238, 240, 263, 269, 272, 276, 284, 292, 296, 355, 358, 378, 388, 408, 423, 434, 436, 484, 657, 658, 890, 943, 975, 1021], "ζ = 1": [47, 55, 58, 69, 78, 96, 104, 117, 123, 149, 157, 163, 171, 193, 219, 222, 228, 228, 232, 250, 251, 258, 266, 271, 275, 302, 321, 333, 351, 377, 395, 422, 424, 427, 428, 494, 657, 658, 908, 908, 982, 1016]}, "(0, 0, ζ)": {"ζ = 0": [0, 0, 0, 54, 60, 88, 98, 105, 107, 140, 149, 155, 214, 216, 225, 228, 229, 235, 236, 236, 274, 276, 278, 284, 290, 301, 330, 335, 366, 372, 372, 389, 396, 422, 443, 448, 657, 658, 964, 969, 978, 986], "ζ = 1/4*": [22, 30, 34, 55, 56, 79, 99, 104, 107, 129, 152, 158, 214, 216, 219, 222, 234, 236, 240, 243, 271, 272, 278, 288, 290, 300, 331, 335, 366, 371, 372, 382, 404, 419, 444, 448, 657, 658, 964, 967, 980, 985], "ζ = 1/2": [41, 41, 54, 54, 58, 58, 102, 102, 113, 113, 157, 157, 214, 214, 217, 217, 237, 237, 246, 246, 267, 267, 284, 284, 296, 296, 333, 333, 369, 369, 375, 375, 412, 412, 446, 446, 658, 658, 966, 966, 983, 983]}}, "density_of_states": {"bin_width_cm-1": 100, "percent_of_modes": [13, 20, 25, 17, 11, 0, 1, 1, 4, 5, 3], "percent_imaginary": 0.4}, "mean_frequency_cm-1": null, "zero_point_energy_meV_per_atom": null, "vibrational_entropy_J_per_K_mol_atoms": null, "isochoric_heat_capacity_J_per_K_mol_atoms": null}, "structure": {"cell": {"a": 3.668, "b": 10.369, "c": 9.787}, "sites": [["Mn", "4a", 0, 0, 0], ["W", "4c", 0, 0.2737, 0.25], ["O", "4c", 0, 0.8194, 0.25], ["O", "8f", 0, 0.1667, 0.112], ["F", "8f", 0, 0.4331, 0.111]], "relaxed_in": "r²SCAN+U (U = 1.7 eV on Mn and 3 eV on W)", "starting_structure": "a calculated one from the Open Quantum Materials Database"}, "ground_state": {"method": "r²SCAN+U", "program": "our DFT code", "energy_above_hull_meV_per_atom": 0, "magnetic_order": "antiferromagnetic"}, "notes_on_the_results": {"notes": ["There are imaginary modes at 4 of the 8 wavevectors that were calculated. The lowest calculated mode is 44i cm⁻¹ at q = (1/2, 1/2, 0). It has 48% of its kinetic energy on O, 32% on Mn and 18% on F. O moves furthest. So the crystal would distort at 0 K, unless zero-point motion prevents it. Heat can make such a structure stable, which harmonic phonons can't show.", "The sums over the modes don't count as values, since they need every mode to be real. With every imaginary mode, which is 0.4% of all, taken as a real one of the same size, the sums over the zone give a mean frequency of 335 cm⁻¹, a zero-point energy of 62.3 meV per atom, and at 298 K an entropy of 23.5 and a heat capacity of 19.7 J/(K·mol of atoms). The lowest gap in the spectrum runs from 494 to 657 cm⁻¹.", "The forces are those of its calculated antiferromagnetic order at 0 K.", "The remaining notes are on the crystal's structure and ground state.", "The crystal's relaxation began in space group P2_1/m with 14 atoms in the primitive cell, and ended within 0.03 Å of the higher symmetry of space group Cmcm."]}, "run_times": {"this_property": ["Our DFT code, r²SCAN+U single point, 110 runs (spin-polarised): from 17 s (28 atoms, 48 k-points) to 2.8 min (56 atoms, 24 k-points) on 16 vCPUs, summing to 85 min.", "Our DFT code, PBEsol+U single point (28 atoms, 36 k-points, spin-polarised): 29 s on 4 vCPUs (AMD EPYC).", "Our DFT code, PBEsol+U single point (28 atoms, 96 k-points, spin-polarised): 24 s on 16 vCPUs (AMD EPYC).", "Our DFT code, PBEsol+U relaxation (28 atoms, 36 k-points, spin-polarised, 7 steps): 20 s on 16 vCPUs (AMD EPYC).", "Our DFT code, PBEsol+U single point with band energies, 3 runs (28 atoms, 96 k-points, spin-polarised): from 18 s (bands at 16 k-points) to 30 s (bands at 78 k-points) on 16 vCPUs (AMD EPYC), summing to 74 s.", "Our DFT code, PBEsol+U DFPT permittivity and Born charges with their ground state (28 atoms, 36 k-points, further k-points of its own for the field's response, spin-polarised): 82 s on 16 vCPUs (AMD EPYC).", "phonopy, phonon spectrum and thermal properties from given force constants (14 atoms): 5 s on 4 vCPUs (AMD EPYC).", "phonopy, phonon density of states from given force constants (14 atoms): 3 s on 4 vCPUs (AMD EPYC).", "phonopy, phonon dispersion from given force constants (14 atoms): 2 s on 4 vCPUs (AMD EPYC).", "Together these used 24 vCPU-hours."]}}